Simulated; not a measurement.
{"reaction": "Ru(CO)4(NMe3) → Ru(CO)4 + NMe3", "what": "Loss of NMe3 from tetracarbonyl(trimethylamine)ruthenium as a neutral molecule, in the gas", "ligands": {"CO": "carbonyl", "NMe3": "trimethylamine"}, "about": "Each species is calculated as one uncharged molecule in vacuum, in its lowest form found, whatever its form in a real solid, liquid or vapour. Molecules are chosen to fill series, and some have never been made.", "series": ["Loss of L from Ru(CO)4L as a neutral molecule, in the gas"], "method": {"program": "The DFT code, in Gaussian basis sets, with all electrons and scalar relativity (X2C).", "structures": "Shapes, conformers and spins were searched with the learned potential OrbMol-v2. The lowest few of each spin were then relaxed in PBE0-D3(BJ), which also gave the harmonic vibrations. That used x2c-TZVPPall on C and H, and the energies' basis on other atoms.", "energies": "Single points on those structures, each with a search for lower electronic states, in x2c-TZVPPall (quadruple zeta from K on) with added diffuse functions, and with no counterpoise correction. Open shells are unrestricted, and so is a singlet where that lowers it. Each species has the spin that is lowest in ωB97M-V, which is the main method. ωB97M(2) is a double hybrid. Its second-order term can fail badly for a partly filled d shell, above all in the first row.", "CCSD(T)": "On restricted Hartree–Fock orbitals, in x2c-TZVPPall, plus MP2's change on going to x2c-QZVPPall with added diffuse functions. Hf to Hg instead have cc-pwCVTZ-PP and cc-pwCVQZ-PP, with core potentials. The valence is correlated, with any shells just under it, and the rest is frozen. It isn't extrapolated to a complete basis.", "thermal_terms": "An ideal gas at 1 bar, of rigid rotors with PBE0-D3(BJ)'s unscaled harmonic vibrations. The entropy of modes under about 100 cm⁻¹ is damped by Grimme's formula. Only one conformer counts, so entropies and free energies of floppy molecules are rough. All the methods share these terms, and the spin–orbit shift.", "charges_and_bond_orders": "Intrinsic charges and spin populations come from the DFT code's own form of intrinsic atomic orbitals, and bond orders are Wiberg–Mayer indices in similar orbitals.", "spin_orbit_coupling": "Its shift is that of self-consistent two-component PBE0, in a triple-zeta basis with spin–orbit core potentials on heavy atoms. A light degenerate radical has its first-order lowering instead, and a free F, Cl or Br atom has its hydride's shift plus that lowering (an atom's from the DFT code's built-in PBE atom)."}, "check_against_measurements": "On 25 measured binding enthalpies of neutral ligands (mostly CO on transition metals, and amines and ethers on group 13), ωB97M-V is off by a mean of 13 kJ/mol (12%), and misses the marks that were set beforehand. Its changes between like molecules are 52% off, and 23 of the 27 clear ones have the right sign. The other methods' mean errors are PBE0-D3(BJ) 14% (a miss), r²SCAN-D4 17% (a miss), ωB97M(2) 27% (a miss), CCSD(T) 9.9% on 18. CCSD(T)'s leaves out 2 cases with a free Cu atom or opposed spins, withheld by a rule made after this check showed that such values can be far off.", "check_of_the_search": "Of 139 random reactions that were searched again, with 2.5 times the effort and other random starts, 0 of 263 species and 2 of 32 saddles came out over 4 kJ/mol lower. The largest fall in a barrier was 41 kJ/mol (13%). The reaction enthalpies moved by a mean of 0.1 kJ/mol (0.04%). That leaves out 1 whose repeat hadn't ended.", "products_less_reactants": {"enthalpy_at_298_K_kJ_per_mol": {"ωB97M-V": 102.5, "PBE0-D3(BJ)": 98.8, "r²SCAN-D4": 105.8, "ωB97M(2)": 117.0, "CCSD(T)": 110.2}, "agreement": "The 5 values agree on its sign. They span 18 kJ/mol, or 18% of ωB97M-V's.", "its_parts_kJ_per_mol": {"ωB97M-V electronic energy": 111.8, "spin–orbit shift": 0.1, "PBE0-D3(BJ) zero-point energy": -10.3, "heating to 298 K": 1.0}, "PBE0-D3(BJ)_entropy_at_298_K_J_per_mol_K": 189, "ωB97M-V_Gibbs_energy_at_1_bar_kJ_per_mol": {"298 K": 46, "500 K": 7, "700 K": -32}, "D3(BJ)_dispersion's_part_of_PBE0's_value_kJ_per_mol": 28.9}, "the_broken_bond_in_PBE0-D3(BJ)": {"ligand": "NMe3", "distances_Å": {"Ru–N": 2.247}, "bond_order": 0.29, "relaxed_force_constant_N_per_m": 125, "ligand's_intrinsic_charge_e": 0.23, "ligand's_Bader_charge_e": 0.17, "electronic_energy_to_part_the_unrelaxed_fragments_kJ_per_mol": 185, "their_relaxation_afterwards_kJ_per_mol": {"the rest": -71, "the ligand": -6}}, "ceilings_on_the_rate": {"method": "A rough ceiling, as no path was searched: the equilibrium constant, times the rate at which the two products would rejoin if every collision of hard spheres 5 Å across did so, and at most kT/h. A barrier to rejoining, a change of spin or the need to line up makes the real rate lower, perhaps by powers of ten. It's the forward rate alone, in the high-pressure limit, so a small molecule at a reactor's pressure can be far slower, and a surface far faster. The rates aren't checked against measurements, and an error of 10 kJ/mol changes one 8-fold at 300 °C. The methods share their entropies, whose error can be tenfold too, and isn't in the spread.", "200 °C": {"log10_of_the_rate_per_s": {"ωB97M-V": 8.4, "PBE0-D3(BJ)": 8.8, "r²SCAN-D4": 8.1, "ωB97M(2)": 6.8, "CCSD(T)": 7.6}, "spread_across_methods_in_powers_of_ten": 2.0, "in_ωB97M-V": {"set_by": "the products' parting", "ΔH_kJ_per_mol": 100, "log10_of_the_prefactor_of_exp(−ΔH/RT)_per_s": 19.5}}, "300 °C": {"log10_of_the_rate_per_s": {"ωB97M-V": 10.4, "PBE0-D3(BJ)": 10.7, "r²SCAN-D4": 10.1, "ωB97M(2)": 9.1, "CCSD(T)": 9.7}, "spread_across_methods_in_powers_of_ten": 1.7, "in_ωB97M-V": {"set_by": "the products' parting", "ΔH_kJ_per_mol": 99, "log10_of_the_prefactor_of_exp(−ΔH/RT)_per_s": 19.4}}, "400 °C": {"log10_of_the_rate_per_s": {"ωB97M-V": 11.8, "PBE0-D3(BJ)": 12.0, "r²SCAN-D4": 11.5, "ωB97M(2)": 10.6, "CCSD(T)": 11.2}, "spread_across_methods_in_powers_of_ten": 1.4, "in_ωB97M-V": {"set_by": "the products' parting", "ΔH_kJ_per_mol": 97, "log10_of_the_prefactor_of_exp(−ΔH/RT)_per_s": 19.3}}}, "species": [{"species": "Ru(CO)4(NMe3)", "name": "tetracarbonyl(trimethylamine)ruthenium", "formula": "C7H9NO4Ru", "spin": "singlet", "spins_tried": ["singlet", "triplet"], "starts_relaxed": {"by the learned potential": 30, "by DFT, until clearly higher": 5}, "in_PBE0-D3(BJ)": {"bonds_to_the_centre": [{"ligand": "CO", "count": 3, "distances_Å": {"Ru–C": 1.933}, "bond_order": 0.83, "relaxed_force_constant_N_per_m": 225, "ligand's_intrinsic_charge_e": -0.23}, {"ligand": "CO", "count": 1, "distances_Å": {"Ru–C": 1.87}, "bond_order": 1.03, "relaxed_force_constant_N_per_m": 339, "ligand's_intrinsic_charge_e": -0.06}, {"ligand": "NMe3", "count": 1, "distances_Å": {"Ru–N": 2.247}, "bond_order": 0.29, "relaxed_force_constant_N_per_m": 125, "ligand's_intrinsic_charge_e": 0.23}], "angles_degrees": {"C–Ru–C": [90, 119, 120], "C–Ru–N": [90, 180]}, "centre's_charge_e": {"intrinsic": 0.53, "Bader": 0.75}, "dipole_moment_D": 5.33, "highest_filled_level_eV": -6.2, "orbital_gap_eV": 4.64, "zero_point_energy_kJ_per_mol": 412.5, "entropy_at_298_K_J_per_mol_K": 508, "strongest_harmonic_infrared_bands_[cm⁻¹,km/mol]": [[611, 142], [2044, 2693], [2074, 376], [2155, 426], [3027, 154]], "atoms_Å": "Ru 0.000 0.000 0.000; C -0.628 1.615 -0.857; O -0.951 2.591 -1.362; C 1.679 0.787 0.238; O 2.703 1.267 0.386; C -0.153 -0.217 1.915; O -0.205 -0.327 3.054; C 0.809 -1.387 -1.076; O 1.334 -2.184 -1.709; C -2.383 -1.000 -1.698; N -2.020 -0.945 -0.273; C -3.055 -0.175 0.434; C -2.029 -2.318 0.255; H -1.644 -1.581 -2.244; H -2.410 0.006 -2.110; H -3.369 -1.466 -1.816; H -3.084 0.842 0.050; H -4.036 -0.645 0.291; H -2.826 -0.140 1.496; H -3.020 -2.767 0.118; H -1.287 -2.918 -0.268; H -1.782 -2.307 1.314"}}, {"species": "Ru(CO)4", "name": "tetracarbonylruthenium", "formula": "C4O4Ru", "spin": "singlet", "spins_tried": ["singlet", "triplet"], "starts_relaxed": {"by the learned potential": 22, "by DFT, until clearly higher": 2}, "in_PBE0-D3(BJ)": {"bonds_to_the_centre": [{"ligand": "CO", "count": 2, "distances_Å": {"Ru–C": 1.939}, "bond_order": 0.83, "relaxed_force_constant_N_per_m": 220, "ligand's_intrinsic_charge_e": -0.02}, {"ligand": "CO", "count": 2, "distances_Å": {"Ru–C": 1.909}, "bond_order": 0.94, "relaxed_force_constant_N_per_m": 242, "ligand's_intrinsic_charge_e": -0.09}], "angles_degrees": {"C–Ru–C": [92, 141, 168]}, "centre's_charge_e": {"intrinsic": 0.21, "Bader": 0.61}, "dipole_moment_D": 0.98, "highest_filled_level_eV": -6.85, "orbital_gap_eV": 3.72, "zero_point_energy_kJ_per_mol": 86.2, "entropy_at_298_K_J_per_mol_K": 409, "strongest_harmonic_infrared_bands_[cm⁻¹,km/mol]": [[395, 57], [592, 73], [613, 57], [2081, 1860], [2114, 2172]], "atoms_Å": "Ru 0.000 0.000 0.000; C -1.089 0.712 1.438; O -1.777 1.059 2.270; C 1.419 -0.431 1.202; O 2.346 -0.505 1.862; C -0.561 1.379 -1.195; O -0.722 2.298 -1.850; C 0.827 -1.002 -1.440; O 1.247 -1.646 -2.273"}}, {"species": "NMe3", "name": "trimethylamine", "formula": "C3H9N", "smiles": "CN(C)C", "spin": "singlet"}], "run_times": ["search over shapes, conformers and spins, with the learned potential OrbMol-v2, 3 runs (9 to 22 atoms): 18 to 140 s each on 4 vCPUs (AMD EPYC).", "PBE0-D3(BJ) relaxations and vibrations, in the DFT code (22 atoms): 530 s on 16 vCPUs (AMD EPYC).", "single points in four functionals, with PBE0's charges and bond orders, in the DFT code (22 atoms): 152 s on 16 vCPUs (AMD EPYC).", "PBE0-D3(BJ) relaxations and vibrations, in the DFT code, 2 runs (9 to 13 atoms): 19 to 430 s each on 4 vCPUs (AMD EPYC).", "single points in four functionals, with PBE0's charges and bond orders, in the DFT code, 3 runs (9 to 13 atoms): 40 to 379 s each on 4 vCPUs (AMD EPYC, Intel Xeon).", "PBE0-D3(BJ) relaxation along soft imaginary modes, and vibrations, in the DFT code (9 atoms): 1,158 s on 4 vCPUs (Intel Xeon).", "PBE0 single points without and with spin–orbit coupling, in the DFT code (22 atoms): 19 s on 8 vCPUs (AMD EPYC).", "CCSD(T) in a triple-zeta basis, and MP2 in a quadruple-zeta one, in the DFT code (22 atoms): 43 s on one H200.", "PBE0 single points without and with spin–orbit coupling, in the DFT code, 2 runs (9 to 13 atoms): 5 to 28 s each on 4 vCPUs (AMD EPYC, Intel Xeon).", "CCSD(T) in a triple-zeta basis, and MP2 in a quadruple-zeta one, in the DFT code (9 atoms): 117 s on 16 vCPUs (AMD EPYC).", "CCSD(T) in a triple-zeta basis, and MP2 in a quadruple-zeta one, in the DFT code (13 atoms): 22 s on 8 vCPUs (AMD EPYC).", "PBE0-D3(BJ) single points of the two unrelaxed fragments, in the DFT code (9 atoms): 14 s on 8 vCPUs (AMD EPYC)."]}